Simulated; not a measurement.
{"formula": "NbB2", "space_group": "P6/mmm", "property": "relaxed structure and ground state", "method": {"name": "PBEsol", "program": "dft", "in_general": "The crystal is relaxed with density functional theory in a plane-wave PAW code, using PBEsol, a GGA functional, with spin. DFT starts from a learned potential's guess (PET-MAD or PET-OMat) where that lies near the starting structure, and from the starting structure too where the guess goes far. A few collinear magnetic orders are tried wherever a moment survives, and the relaxation keeps the starting symmetry unless such an order lowers it. All this is at 0 K, for perfectly ordered crystals, without zero-point energy, spin–orbit coupling, a Hubbard U or long-range dispersion forces."}, "structure": {"cell": {"a": 3.096, "c": 3.287}, "sites": [["Nb", "1a", 0, 0, 0], ["B", "2d", "1/3", "2/3", 0.5]], "relaxed_in": "PBEsol", "starting_structure": "a calculated one from the Materials Project", "before_relaxation": {"space_group": "P6/mmm", "cell": {"a": 3.111, "c": 3.345}, "sites": [["Nb", "1a", 0, 0, 0], ["B", "2d", "1/3", "2/3", 0.5]]}}, "values": {"volume_Å3_per_atom": 9.1, "density_g_per_cm3": 6.97, "formation_energy_eV_per_atom": -0.787, "band_gap_eV": 0.0, "magnetic_order": "none"}, "notes_on_the_results": {"notes": ["Relaxed NbB₂: space group P6/mmm, 3 atoms in the primitive cell, 9.10 Å³ per atom, 6.97 g/cm³", "Neighbours: Nb has 12 B at 2.43 Å and 8 Nb (6 at 3.10 and 2 at 3.29 Å). B has 3 B at 1.79 Å and 6 Nb at 2.43 Å.", "Formation energy: −0.787 eV per atom, from bcc Nb (space group Im-3m) and α-rhombohedral B (space group R-3m).", "Magnetism: no moments. No lower state came from starting with parallel spins.", "Band gap (PBEsol): none, so it is a metal. The density of states at the Fermi level, averaged over about 0.1 eV, is 0.33 per eV per atom."]}, "run_times": {"this_calculation": ["PBEsol single point, 4 runs (3 atoms): from 2 s (448 k-points, spin-polarised) to 4 s (11×11×11 k-mesh, spin-polarised, light settings) on 4 vCPUs (AMD EPYC), summing to 12 s.", "PBEsol relaxation, 2 runs (3 atoms, 6 steps): 3 s (1,584 k-points) and 9 s (8,820 k-points) on 4 vCPUs (AMD EPYC).", "PBEsol single point with band energies (3 atoms, 2,028 k-points, bands at 540 k-points): 3 s on 4 vCPUs (AMD EPYC).", "Together these used 1.8 vCPU-minutes."]}}